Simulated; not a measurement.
{"formula": "La5Cu4AuAl15", "space_group": "I4mm", "property": "plasma frequency and Fermi velocity", "method": {"name": "r²SCAN", "program": "The DFT code and BoltzTraP2 26.3.1", "known_error": "In our tests on 28 metals, its plasma frequencies missed the measured ones by 13% in the median and were mostly too high, most of all in the magnets Fe and FeSn, at 1.7 and 2.6 times the measured."}, "notes": ["BoltzTraP2 interpolated the bands from 794 irreducible k-points. The sums over the Fermi surface are at 300 K, without spin–orbit coupling. The plasma frequency is Drude's, unscreened. All electrons are taken to have one mean free path λ, which isn't calculated. Correlations that make electrons heavier are left out."], "structure": {"cell": {"a": 4.307, "c": 53.507}, "sites": [["La", "2a", 0, 0, 0], ["La", "2a", 0, 0, 0.1988], ["La", "2a", 0, 0, 0.3971], ["La", "2a", 0, 0, 0.5996], ["La", "2a", 0, 0, 0.798], ["Cu", "2a", 0, 0, 0.0726], ["Cu", "2a", 0, 0, 0.2709], ["Cu", "2a", 0, 0, 0.6718], ["Cu", "2a", 0, 0, 0.87], ["Au", "2a", 0, 0, 0.472], ["Al", "2a", 0, 0, 0.118], ["Al", "2a", 0, 0, 0.3162], ["Al", "2a", 0, 0, 0.5191], ["Al", "2a", 0, 0, 0.7172], ["Al", "2a", 0, 0, 0.9154], ["Al", "4b", 0, 0.5, 0.0498], ["Al", "4b", 0, 0.5, 0.1491], ["Al", "4b", 0, 0.5, 0.2482], ["Al", "4b", 0, 0.5, 0.3473], ["Al", "4b", 0, 0.5, 0.4463]], "relaxed_in": "r²SCAN", "starting_structure": "a calculated one from the Materials Project"}, "values": {"plasma_frequency_eV": 4.03, "rms_fermi_velocity_1e5_m_per_s": 6.8, "resistivity_times_mean_free_path_1e-16_ohm_m2": 22.4, "lowest_plasma_frequency_eV": 3.41, "highest_plasma_frequency_eV": 4.3, "resistivity_times_mean_free_path_along_best_axis_1e-16_ohm_m2": 19.8, "resistivity_times_mean_free_path_along_worst_axis_1e-16_ohm_m2": 30.4}, "ground_state": {"method": "r²SCAN", "program": "dft", "energy_above_hull_meV_per_atom": 2, "magnetic_order": "none"}, "notes_on_the_results": {"notes": ["The plasma frequency is 4.30 eV in the ab plane and 3.41 along c, with a root mean square of 4.03. On their own k-mesh, these sums have 0.27 states per eV and atom at the Fermi level.", "The resistivity times λ is 19.8 × 10⁻¹⁶ Ω m² in the ab plane and 30.4 along c, with a harmonic mean of 22.4."]}, "run_times": {"this_property": ["r²SCAN single point with band energies, 9 runs (25 atoms, 81 k-points): from 23 s (bands at 28 k-points) to 3.2 min (bands at 794 k-points) on 16 vCPUs (AMD EPYC), summing to 17 min.", "BoltzTraP2, band interpolation and Boltzmann transport, 5 runs (25 atoms, 10 bands): from 4 s (28 irreducible k-points) to 7 s (794 irreducible k-points) on 4 vCPUs (AMD EPYC), summing to 26 s.", "Together these used 4.5 vCPU-hours."]}}